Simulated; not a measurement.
{"material": "amorphous Zr₅₃Ta₃₅Y₁₂ oxide", "family": "amorphous high-κ oxides", "design": {"base": "Zr", "second": "Y", "second_percent": 12, "third": "Ta", "third_percent": 35, "fourth": null, "fourth_percent": 0, "nitrogen": 0}, "nominal_atomic_percent": {"O": 67.9, "Ta": 11.24, "Y": 3.85, "Zr": 17.01}, "method": "One cell of this glass, which learned potentials quenched from the melt and DFT then relaxed. One cell's values scatter about the glass's. Springs kept the hot anions from pairing. So fast a quench leaves more disorder than a real glass has, and the composition may really crystallise or unmix. VASP then calculated the cells in r²SCAN+rVV10 at one k-point, without spin. A cell counts as relaxed if no force is over 0.15 eV/Å. A learned potential proposes how the ions follow a strain or a field, and directions in which it slides are pinned. That can leave one cell's modulus a fifth too high. The moduli are Voigt's averages, an upper bound. Neighbours are counted within 1.32 times the cation's usual distance to its three nearest anions, and their means are over the cations. The mean bond length averages each kind of bond's median. The formation energy is from the elements' crystals and molecules, whose runs had their own cutoff and k-meshes, with no correction. The electrons' responses are plain r²SCAN's. The spectrum is of independent electrons on a finer mesh, with the empty bands raised by HSE06's shift. Tauc's line is fitted where α is 30,000 to 200,000 per cm, and no gap is given where it ends well below the cells' lowest transitions. The index is at 633 nm, from ε∞ in a finite field, with that spectrum's dispersion.", "check_against_measurements": {"summary": "Against measurements on dense films and bulk glasses of oxides and oxynitrides, this method's mean error, and its root-mean-square error in a change, were: density 1% low and 5% (45 cases); Young's modulus 18% low and 21% (29 cases); index 1% high and 3% (34 cases); dielectric constant κ 3% low and 37% (76 cases); Tauc gap 13% low and 23% (31 cases, and 1 with no value). Over amorphous materials of all sorts, they were 1% high and 2% for 50 bond lengths, and 1% high and 13% for 53 coordination numbers. No formation energy or thermal conductivity was compared.", "properties": {"density": {"bar": "met", "least_change_taken_as_resolved": "12%"}, "Young's modulus": {"bar": "missed, with an error in a change of 21% (23% among films), against a bar of 11% and 64% for predicting no change", "least_change_taken_as_resolved": "26%"}, "refractive index": {"bar": "missed, with an error in a change of 4.1% among films, against a bar of 3.5% and 19% for predicting no change", "least_change_taken_as_resolved": "7%"}, "dielectric constant κ": {"bar": "missed, with an error in a change of 37% (45% among films), against a bar of 15% and 90% for predicting no change", "least_change_taken_as_resolved": "57%"}, "Tauc gap": {"bar": "missed, with an error in a change of 23%, against a bar of 9% and 39% for predicting no change", "least_change_taken_as_resolved": "26%"}, "mean bond length": {"bar": "missed, with an error in a change of 2.7% among films, against a bar of 2% and 22% for predicting no change", "least_change_taken_as_resolved": "4%"}, "mean coordination number": {"bar": "missed, with an error in a change of 13% (15% among films), against a bar of 10% and 69% for predicting no change", "least_change_taken_as_resolved": "17%"}}}, "known_limit": "In the comparison with measurements, five of nine films with much La or Zr had a calculated κ of 1.6 to 1.8 times the measured one, though two of LaLuO₃ had a third too little. So a rise in κ that comes from adding either may not be real.", "atoms_in_the_cell": {"O": 65, "Ta": 10, "Y": 4, "Zr": 17}, "density_g_per_cm3": 6.241, "youngs_modulus_gpa": 105.86, "mean_coordination": 6.097, "mean_bond_length_angstrom": 2.104, "formation_energy_ev_per_atom": -3.472, "bulk_modulus_gpa": 83.047, "shear_modulus_gpa": 41.109, "failures": [], "structure_from_the_learned_potential": {"cubic_cell_side_angstrom": 10.847, "positions_angstrom": {"O": [[3.498, 1.493, 5.408], [9.582, 9.125, 9.718], [6.3, 7.967, 3.893], [7.123, 1.682, 9.957], [1.674, 5.899, 7.891], [0.572, 7.08, 10.177], [5.403, 6.59, 0.166], [1.804, 1.813, 7.243], [0.901, 10.836, 9.026], [4.832, 3.286, 0.842], [9.992, 4.715, 9.299], [5.202, 2.849, 8.953], [5.377, 0.617, 7.603], [8.832, 6.588, 2.33], [3.981, 8.438, 0.973], [9.135, 8.973, 6.801], [3.092, 2.622, 2.865], [10.73, 0.739, 2.491], [8.467, 4.375, 5.187], [7.067, 4.775, 10.057], [8.02, 0.193, 8.051], [8.16, 10.192, 4.358], [0.436, 9.258, 4.588], [1.197, 9.3, 0.504], [0.174, 4.075, 6.533], [9.539, 9.297, 2.378], [4.513, 6.41, 8.38], [6.998, 8.047, 1.48], [8.728, 4.321, 1.108], [1.341, 7.568, 2.399], [1.695, 1.572, 0.784], [10.243, 2.03, 10.176], [2.536, 4.528, 4.62], [5.91, 3.1, 6.642], [5.508, 4.615, 4.612], [4.457, 0.606, 1.657], [5.52, 10.216, 10.214], [2.543, 5.552, 10.641], [0.476, 3.754, 2.297], [0.136, 6.1, 4.334], [1.649, 3.478, 9.376], [3.735, 8.023, 3.735], [7.692, 0.332, 1.289], [8.27, 3.16, 8.093], [3.435, 9.35, 6.379], [0.882, 8.507, 7.635], [3.414, 3.922, 7.002], [1.829, 7.271, 5.702], [7.053, 5.709, 7.118], [7.545, 1.463, 5.984], [1.013, 2.186, 4.587], [3.294, 1.271, 9.512], [9.566, 6.581, 7.3], [10.317, 0.58, 6.085], [6.211, 5.406, 2.228], [2.959, 8.324, 9.395], [8.418, 2.504, 3.395], [3.556, 5.839, 2.353], [5.116, 10.387, 4.311], [4.333, 6.86, 5.898], [8.797, 7.484, 4.791], [2.272, 0.08, 3.374], [5.563, 2.271, 3.484], [6.321, 8.69, 6.476], [6.991, 8.124, 9.267]], "Ta": [[1.752, 3.355, 5.928], [4.874, 8.718, 5.223], [6.818, 1.797, 7.939], [1.232, 1.679, 9.837], [8.695, 10.708, 6.199], [0.99, 5.284, 9.434], [1.255, 2.155, 2.595], [8.179, 8.174, 3.195], [0.507, 9.034, 9.463], [4.134, 0.907, 3.482]], "Y": [[7.75, 10.224, 10.193], [1.626, 0.057, 5.681], [4.711, 4.767, 9.997], [9.571, 4.706, 3.226]], "Zr": [[7.68, 7.618, 7.468], [5.108, 7.337, 2.296], [10.647, 7.634, 5.804], [4.973, 8.29, 9.944], [2.897, 7.525, 7.432], [5.144, 5.133, 6.564], [3.881, 1.94, 7.534], [0.716, 9.576, 2.582], [7.448, 5.993, 0.78], [9.115, 4.664, 7.062], [2.251, 7.422, 0.617], [2.147, 6.409, 3.965], [8.721, 0.616, 2.817], [8.625, 3.34, 10.217], [6.96, 3.029, 4.792], [4.599, 4.084, 2.73], [4.961, 1.361, 10.695]]}}, "structure_relaxed_by_dft": {"cubic_cell_side_angstrom": 10.816, "positions_angstrom": {"O": [[3.373, 1.599, 5.427], [9.558, 9.079, 9.626], [6.293, 8.027, 3.865], [7.143, 1.628, 9.937], [1.67, 5.898, 7.856], [0.543, 7.046, 10.162], [5.356, 6.521, 0.184], [1.79, 1.791, 7.337], [0.929, 10.785, 9.007], [4.855, 3.274, 0.83], [9.969, 4.674, 9.251], [5.241, 2.767, 8.955], [5.359, 0.586, 7.505], [8.861, 6.637, 2.174], [3.966, 8.396, 0.946], [9.075, 8.876, 6.714], [3.073, 2.659, 2.856], [10.661, 0.787, 2.479], [8.486, 4.344, 5.177], [7.035, 4.75, 9.968], [7.966, 0.115, 8.03], [8.15, 10.145, 4.325], [0.374, 9.258, 4.565], [1.164, 9.28, 0.517], [0.226, 4.011, 6.559], [9.489, 9.337, 2.284], [4.521, 6.487, 8.388], [6.955, 8.065, 1.439], [8.678, 4.318, 1.072], [1.344, 7.584, 2.434], [1.679, 1.577, 0.78], [10.233, 2.017, 10.114], [2.598, 4.538, 4.69], [5.899, 3.09, 6.632], [5.549, 4.627, 4.597], [4.435, 0.575, 1.697], [5.514, 10.15, 10.145], [2.547, 5.562, 10.612], [0.459, 3.81, 2.259], [0.17, 6.038, 4.321], [1.71, 3.495, 9.39], [3.746, 8.035, 3.726], [7.544, 0.335, 1.311], [8.268, 3.093, 8.058], [3.422, 9.35, 6.378], [0.862, 8.519, 7.568], [3.444, 3.915, 7.074], [1.817, 7.317, 5.657], [7.027, 5.672, 7.105], [7.542, 1.438, 5.958], [0.96, 2.219, 4.561], [3.323, 1.247, 9.538], [9.549, 6.53, 7.267], [10.291, 0.55, 6.149], [6.241, 5.423, 2.229], [2.871, 8.323, 9.377], [8.352, 2.534, 3.335], [3.555, 5.823, 2.364], [5.065, 10.439, 4.407], [4.292, 6.855, 5.881], [8.786, 7.397, 4.662], [2.236, 0.108, 3.397], [5.528, 2.279, 3.506], [6.299, 8.624, 6.512], [7.006, 7.991, 9.347]], "Ta": [[1.807, 3.297, 5.908], [4.883, 8.712, 5.223], [6.801, 1.755, 7.915], [1.262, 1.682, 9.774], [8.66, 10.64, 6.191], [0.989, 5.274, 9.404], [1.22, 2.201, 2.575], [8.163, 8.185, 3.111], [0.531, 8.994, 9.418], [4.073, 0.942, 3.495]], "Y": [[7.741, 10.129, 10.215], [1.589, 0.002, 5.74], [4.678, 4.72, 9.928], [9.503, 4.763, 3.185]], "Zr": [[7.669, 7.55, 7.515], [5.106, 7.324, 2.285], [10.593, 7.585, 5.745], [4.938, 8.209, 9.892], [2.862, 7.54, 7.399], [5.131, 5.119, 6.516], [3.877, 1.916, 7.562], [0.704, 9.597, 2.574], [7.427, 6.003, 0.691], [9.15, 4.596, 7.048], [2.217, 7.409, 0.64], [2.177, 6.396, 3.967], [8.649, 0.64, 2.8], [8.597, 3.295, 10.181], [6.961, 3.026, 4.795], [4.647, 4.082, 2.691], [5.004, 1.297, 10.709]]}}, "run_times": ["melt and quench on the learned potential PET-MAD-S 1.6 (with VASP's single points, to correct its pressure), 6 runs (96 to 103 atoms): 3,296 to 4,362 s each on 4 vCPUs (Intel Xeon).", "r²SCAN+rVV10 relaxation in VASP, 6 runs (96 to 103 atoms): 351 to 784 s each on 16 vCPUs (AMD EPYC, Intel Xeon).", "r²SCAN response to a field in VASP, 4 runs (96 to 103 atoms): 1,296 to 3,291 s each on 16 vCPUs (AMD EPYC, Intel Xeon).", "r²SCAN+rVV10 force constants in VASP, 4 runs (96 to 103 atoms): 428 to 856 s each on 16 vCPUs (AMD EPYC, Intel Xeon).", "r²SCAN+rVV10 elastic constants in VASP, 6 runs (96 to 103 atoms): 722 to 1,225 s each on 16 vCPUs (AMD EPYC, Intel Xeon).", "HSE06 levels in VASP, 4 runs (96 to 103 atoms): 195 to 379 s each on 16 vCPUs (AMD EPYC, Intel Xeon).", "r²SCAN optical spectrum in VASP, 4 runs (96 to 103 atoms): 574 to 1,093 s each on 16 vCPUs (AMD EPYC, Intel Xeon)."]}